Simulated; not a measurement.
{"formula": "BaPt2", "space_group": "Fd-3m", "property": "optical response and colour of a metal", "method": {"name": "r²SCAN", "program": "dft", "known_error": "In our tests on 21 metals, its reflectance near 633 nm missed the measured one by 4 percentage points in the median, but by 19 to 28 in copper, TiN and AuAl₂, and in an earlier test by 38 in VN."}, "notes": ["The spectrum is that of independent particles, without local fields or spin–orbit coupling. The free electrons' damping isn't calculated, but taken as 0.1 eV. The transitions between bands are smeared by 0.1 eV, and their lifetimes, which would smooth peaks and dips, are left out.", "A reflectance is a flat surface's at normal incidence, and the colour is that of its mirror reflection in daylight. They and ε are means over polarisations. The film is free-standing and has that mean ε, and the sunlight is AM1.5G. The sphere is far smaller than the wavelength, and a value for a range is a mean over photon energy. The dip is the lowest clear local minimum from 390 to 750 nm, and its place is only rough.", "The lowest plasmon is taken as the first energy at which ε₁ rises through zero with an ε₂ under 2, or under 5 if that zero is sharp. The strongest peak of energy loss can lie far higher. Over 8 eV ε₁ often grazes zero, so the plasmon can be many eV wide, and another zero could have counted. Its energy hasn't been tested against measurement."], "structure": {"origin_choice": 2, "cell": {"a": 7.99}, "sites": [["Ba", "8a", 0.125, 0.125, 0.125], ["Pt", "16d", 0.5, 0.5, 0.5]], "relaxed_in": "r²SCAN", "starting_structure": "a calculated one from the Materials Project"}, "values": {"unscreened_plasma_energy_of_free_electrons_eV": 3.37, "lowest_plasmon_eV": 11.67, "interband_onset_eV": null, "reflectance_percent": {"450 nm": 42, "550 nm": 63, "633 nm": 57, "650 nm": 56}, "permittivity_at_633_nm": {"ε1": 4.4, "ε2": 28}, "dip_in_reflectance": {"wavelength_nm": 420, "reflectance_percent": 36}, "interband_ε2": {"0.5 eV": 28, "0.75 eV": 22, "1 eV": 24, "1.25 eV": 18, "1.5 eV": 22, "2 eV": 28, "3 eV": 8.8, "5 eV": 8.1}, "colour_CIELAB": {"L*": 82, "a*": -10, "b*": 16, "C*": 19}, "sunlight_absorbed_by_an_opaque_piece_percent": 47, "daylight_through_a_10_nm_film_percent": 19, "absorption_of_a_small_sphere_in_water_um2_per_um3": {"400 to 700 nm": 18, "700 to 1350 nm": 4.4}, "mean_interband_ε2_from_800_to_2500_nm": 22}, "ground_state": {"method": "r²SCAN", "program": "dft", "energy_above_hull_meV_per_atom": 0, "magnetic_order": "none"}, "notes_on_the_results": {"notes": ["The mean ε₁ first rises through zero at 0.69 eV, but with an ε₂ of 28 that is too damped to count as a plasmon. The lowest zero that is sharp, or has little loss, is the plasmon at 11.67 eV.", "Up to 8 eV, the mean ε₂ of the transitions between bands has local peaks of 28 at 0.5 eV, 28 at 2.0 eV, 11 at 3.6 eV and 7.1 at 6.4 eV. It is already over 1 at 0.3 eV, the lowest energy that is looked at, so no onset is given. A clear window, in which it stays under 1 just above the plasmon, is looked for only where the plasmon lies under 5 eV.", "Between 0.5 and 5 eV, a small sphere of it in water absorbs with its most prominent peak at 2.73 eV, where its cross-section for each volume is 34 μm² per μm³ and ε is −1.7 + 8.3i. By 5 eV that cross-section has risen further, to 57. The sphere's plasmon needs ε₁ near −3.5 and a small ε₂."]}, "run_times": {"this_property": ["r²SCAN single point with independent-particle optics (6 atoms, 8×8×8 k-mesh, 67 empty bands): 2.0 min on 4 vCPUs (AMD EPYC)."]}}